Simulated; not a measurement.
{"material": "amorphous SiO₂/largely crystalline HfO₂ with an oxide layer of 75% Sr and 25% Nd", "family": "dipole layers between amorphous silica and largely crystalline hafnia", "design": {"dopant": "Nd", "codopant": "Sr", "share": 75}, "added_cations_1e14_per_cm2": {"Nd": 1.81, "Sr": 5.44}, "method": "Learned potentials made this structure. NEP89 quenched the two films, and PET-MAD relaxed them, and then, with every mass set to 25 u, melted the middle of the stack at 5000 K, held it at 3200 K for 4.5 ps, cooled it to 1400 K in 9 ps and then to 100 K, and relaxed it. r²SCAN in our DFT code at 500 eV (PAW, Γ point, dipole correction) then relaxed it for up to 12 steps, towards 0.12 eV/Å. Atoms tagged 0 stayed where the potentials put them, and those tagged 2 moved as one body. The undoped stacks' and crystalline oxides' values were calculated beforehand in our DFT code, with the same PAW files. A threshold shift is the vacuum step of a blank, which is the same stack with a layer of HfO₂, less this stack's. The learned potential is poor for open 4f shells, so it melted La in place of Nd, and only the DFT relaxation tells the two apart. There Nd is trivalent, with its 4f electrons held in the core, so their levels are left out of the gap.", "check_against_measurements": "This method missed its check: for six elements, differences between mean shifts were 0.32 V off, where 0.25 was allowed and predicting no change gives 0.44. That supports a large change's direction, and not its size. The other quantities are unchecked. No measured shift was compared for Nd. Measured with Sr alone, in other stacks: the most negative of five caps of unknown dose (Kirsch et al., Applied Physics Letters, 2008), whose shifts were 0.25 to 0.6 V in size (Sivasubramani et al., VLSI Symposium 2007).", "limits": "There is no silicon channel, gate metal or fixed charge, and the layer was put at the interface by hand. The potentials have no explicit long-range electrostatics. PET-MAD's energies favour large dipoles more than r²SCAN's do, so it probably exaggerates differences between layers. The slab's free faces can set its gap. The melt's height is fixed by an assumed volume for each oxide, which the added thickness mostly repeats.", "note": "This is one small glass. Its step scatters from glass to glass by 0.6 to 1.2 V, depending on the layer, so only the mean of many is a prediction. A state's shares are as our DFT code divides it among the atoms, and another division would give other shares.", "caution": "Some of these results are doubtful; see the notes after them.", "zero_of_the_shifts": "The blank only adds HfO₂ to HfO₂, which should shift nothing, yet its vacuum step lies 0.26 ± 0.05 V from that of the stack with no layer, for an unknown cause. So the zero of these shifts is unsure by about that much, and those from the blank were mostly more negative than the measured ones.", "threshold_shift_of_all_cells_V": {"mean": -0.955, "standard_error": 0.083, "cells": 128, "mean_from_the_stack_with_no_layer": -0.69}, "r2SCAN": {"vacuum_step_hafnia_less_silica_eV": 0.264, "slab_gap_eV": 3.342, "highest_filled_state_shares": {"Si": 0.0, "O": 0.95, "Hf": 0.04, "Sr": 0.0, "Nd": 0.01}, "lowest_empty_state_shares": {"Si": 0.17, "O": 0.56, "Hf": 0.0, "Sr": 0.02, "Nd": 0.26}, "threshold_shift_V": -2.286, "largest_force_left_eV_per_angstrom": 0.203, "dopants": {"Nd": {"effective_coordination_number": 4.55, "oxygen_bond_angstrom": 2.332, "share_of_its_oxygens_on_Si": 0.9, "share_of_its_oxygens_on_Hf": 0.1}, "Sr": {"effective_coordination_number": 5.42, "oxygen_bond_angstrom": 2.552, "share_of_its_oxygens_on_Si": 0.79, "share_of_its_oxygens_on_Hf": 0.29}}, "Si_O_Si_bridges": 40, "oxygens_on_one_Si": 16, "O_O_bonds": 0}, "structure_from_the_learned_potentials": {"cell_angstrom": [10.5, 10.5, 29.0], "elements": "Si O Si O Si O Si Si O O O Si O Si O O O Si O O O O Si O Si O O O O Si O O O O O O Si Si Si Si Si O O O O O Si O O O O O O O O O Si O O O Si Si O O O Si O Si O O Si Si O O Hf Hf O O Hf O Hf O O O O Hf Hf O Hf O Hf O O Hf O O O O O Hf O Hf O O O O Hf O O O O Hf O O Hf O O Hf Hf O O Hf O Hf Hf O Hf O O O Hf O O O Hf O O O O O O Hf Hf O Sr O Sr O O O Sr O Sr O Sr O O Nd Nd Sr O", "tags": "01010000111111011111110110011001001011101000011110000010000101001101001012122112212112211222111221112121111122121111221112221212122122122212122211111111111111111", "positions_angstrom": [[3.743, 9.258, 7.166], [1.964, 5.407, 11.714], [0.996, 9.025, 6.325], [3.308, 1.391, 10.201], [5.669, 6.847, 7.332], [3.729, 0.395, 7.38], [1.188, 6.043, 6.005], [9.689, 3.949, 5.774], [0.708, 6.88, 15.302], [5.74, 8.221, 12.305], [6.385, 6.023, 14.525], [8.727, 1.417, 9.262], [1.473, 7.454, 10.167], [1.551, 4.213, 10.683], [6.398, 7.084, 8.758], [5.411, 7.716, 16.353], [9.158, 8.432, 14.043], [0.166, 3.035, 12.864], [0.287, 4.652, 9.801], [8.687, 0.236, 10.324], [1.087, 3.494, 14.104], [10.042, 1.611, 13.248], [3.985, 4.706, 6.127], [9.558, 4.145, 12.282], [2.692, 0.232, 11.115], [5.349, 4.508, 5.201], [6.988, 3.467, 7.035], [8.66, 2.878, 10.027], [4.092, 9.347, 14.092], [10.188, 5.199, 8.44], [9.614, 4.097, 7.401], [0.632, 7.601, 12.663], [8.946, 6.193, 8.724], [3.477, 3.138, 6.365], [3.961, 9.709, 11.297], [4.702, 2.614, 8.447], [5.831, 2.418, 12.33], [5.224, 6.211, 15.681], [3.986, 2.797, 9.881], [4.295, 1.884, 7.062], [8.307, 3.909, 11.259], [2.595, 9.152, 6.017], [4.532, 5.652, 7.377], [8.241, 4.316, 5.069], [0.747, 9.041, 7.936], [2.85, 3.944, 9.752], [1.782, 7.021, 11.724], [8.003, 7.966, 10.552], [3.253, 7.464, 12.257], [8.18, 1.117, 6.03], [0.695, 7.567, 5.658], [9.844, 1.242, 8.04], [0.072, 10.287, 5.837], [0.232, 5.026, 5.188], [1.55, 9.998, 10.184], [2.716, 5.594, 5.602], [6.854, 4.629, 5.883], [5.634, 1.477, 6.25], [7.288, 1.22, 8.441], [4.968, 3.215, 11.101], [9.772, 1.103, 6.388], [0.185, 7.996, 14.292], [5.046, 8.304, 6.83], [3.22, 8.6, 8.559], [7.582, 5.286, 10.676], [7.754, 6.64, 9.719], [6.85, 6.189, 6.393], [1.717, 8.73, 9.195], [0.929, 5.877, 7.616], [10.278, 2.436, 5.59], [4.239, 8.76, 12.636], [7.044, 1.832, 6.945], [1.595, 9.525, 17.963], [3.0, 3.012, 21.919], [5.448, 1.208, 18.684], [1.751, 6.504, 23.505], [5.854, 4.758, 23.929], [6.913, 8.275, 20.002], [2.783, 9.932, 19.65], [0.604, 4.755, 23.931], [1.751, 3.006, 23.505], [1.673, 1.223, 19.588], [8.249, 3.006, 21.919], [6.674, 10.03, 18.183], [6.895, 4.664, 20.023], [9.663, 8.254, 22.401], [7.001, 3.007, 23.505], [5.205, 2.894, 13.727], [2.745, 3.02, 19.718], [0.607, 8.255, 23.925], [4.413, 8.258, 22.401], [5.528, 10.008, 22.115], [4.132, 4.742, 20.223], [5.436, 4.707, 18.586], [0.306, 1.342, 16.395], [0.606, 1.257, 23.928], [8.248, 6.509, 21.918], [9.378, 1.287, 20.207], [9.42, 6.496, 18.358], [5.509, 8.21, 18.503], [3.047, 4.76, 23.877], [7.993, 6.489, 19.812], [0.277, 6.503, 22.115], [4.129, 1.186, 20.248], [4.174, 8.279, 20.171], [1.606, 8.218, 20.12], [8.069, 10.013, 19.772], [9.404, 8.263, 20.274], [0.279, 3.007, 22.115], [2.998, 10.006, 21.917], [6.676, 2.87, 18.107], [9.664, 4.754, 22.402], [1.607, 4.777, 20.182], [6.625, 6.45, 18.327], [0.089, 1.337, 18.293], [1.479, 3.393, 18.057], [8.298, 1.26, 23.877], [1.75, 10.005, 23.502], [0.2, 8.208, 18.666], [9.433, 3.107, 18.295], [6.854, 1.235, 20.105], [9.664, 1.257, 22.401], [5.856, 1.256, 23.93], [7.0, 6.507, 23.504], [8.024, 2.954, 19.779], [3.048, 8.257, 23.875], [2.786, 6.497, 19.805], [3.048, 1.258, 23.87], [4.187, 2.922, 18.33], [8.295, 4.758, 23.874], [4.413, 4.758, 22.402], [9.375, 4.744, 20.314], [8.299, 8.257, 23.877], [8.248, 10.008, 21.92], [0.174, 4.812, 18.775], [5.527, 3.007, 22.116], [2.998, 6.507, 21.918], [5.856, 8.259, 23.928], [5.376, 4.826, 16.529], [0.275, 10.006, 22.115], [9.536, 9.986, 18.343], [4.416, 1.257, 22.399], [7.002, 10.007, 23.506], [5.527, 6.509, 22.114], [7.001, 3.645, 15.23], [6.136, 0.899, 11.963], [6.88, 8.498, 14.5], [4.186, 10.009, 18.154], [3.779, 6.168, 14.937], [1.993, 0.504, 12.479], [2.855, 8.347, 16.036], [1.407, 6.453, 18.183], [10.113, 9.997, 12.12], [1.156, 2.913, 11.518], [1.93, 4.906, 15.826], [4.101, 6.496, 18.298], [1.037, 9.358, 14.585], [1.629, 1.061, 14.723], [6.486, 9.682, 10.471], [4.841, 5.472, 12.688], [7.217, 3.32, 12.308]]}, "structure_after_r2SCAN": {"cell_angstrom": [10.5, 10.5, 29.0], "elements": "Si O Si O Si O Si Si O O O Si O Si O O O Si O O O O Si O Si O O O O Si O O O O O O Si Si Si Si Si O O O O O Si O O O O O O O O O Si O O O Si Si O O O Si O Si O O Si Si O O Hf Hf O O Hf O Hf O O O O Hf Hf O Hf O Hf O O Hf O O O O O Hf O Hf O O O O Hf O O O O Hf O O Hf O O Hf Hf O O Hf O Hf Hf O Hf O O O Hf O O O Hf O O O O O O Hf Hf O Sr O Sr O O O Sr O Sr O Sr O O Nd Nd Sr O", "tags": "01010000111111011111110110011001001011101000011110000010000101001101001012122112212112211222111221112121111122121111221112221212122122122212122211111111111111111", "positions_angstrom": [[3.743, 9.258, 7.166], [2.033, 5.351, 11.614], [0.996, 9.025, 6.325], [3.192, 1.323, 10.137], [5.669, 6.847, 7.332], [3.729, 0.395, 7.38], [1.188, 6.043, 6.005], [9.689, 3.949, 5.774], [0.389, 6.85, 15.381], [5.705, 7.983, 12.047], [6.194, 5.526, 14.35], [8.717, 1.358, 9.256], [1.391, 7.399, 10.117], [1.538, 4.159, 10.637], [6.398, 7.084, 8.758], [4.938, 7.021, 16.087], [8.948, 8.265, 13.882], [0.008, 2.933, 12.72], [0.263, 4.629, 9.79], [8.692, 0.095, 10.205], [0.754, 3.311, 14.086], [9.872, 1.484, 12.977], [3.985, 4.706, 6.127], [9.462, 4.101, 12.186], [2.684, 0.22, 11.203], [5.349, 4.508, 5.201], [6.988, 3.467, 7.035], [8.644, 2.815, 10.001], [4.354, 9.083, 14.02], [10.188, 5.199, 8.44], [9.614, 4.097, 7.401], [0.488, 7.283, 12.632], [8.946, 6.193, 8.724], [3.477, 3.138, 6.365], [4.012, 9.744, 11.294], [4.702, 2.614, 8.447], [5.82, 2.215, 12.205], [4.856, 5.587, 15.28], [3.913, 2.71, 9.856], [4.295, 1.884, 7.062], [8.206, 3.846, 11.197], [2.595, 9.152, 6.017], [4.532, 5.652, 7.377], [8.241, 4.316, 5.069], [0.747, 9.041, 7.936], [2.798, 3.868, 9.665], [1.712, 6.938, 11.676], [8.075, 7.894, 10.566], [3.126, 7.529, 12.174], [8.18, 1.117, 6.03], [0.695, 7.567, 5.658], [9.844, 1.242, 8.04], [0.072, 10.287, 5.837], [0.232, 5.026, 5.188], [1.545, 9.912, 10.291], [2.716, 5.594, 5.602], [6.854, 4.629, 5.883], [5.634, 1.477, 6.25], [7.288, 1.22, 8.441], [4.868, 3.102, 11.093], [9.772, 1.103, 6.388], [-0.039, 7.856, 14.196], [5.046, 8.304, 6.83], [3.22, 8.6, 8.559], [7.484, 5.22, 10.592], [7.756, 6.602, 9.721], [6.85, 6.189, 6.393], [1.708, 8.713, 9.216], [0.929, 5.877, 7.616], [10.278, 2.436, 5.59], [4.295, 8.653, 12.504], [7.044, 1.832, 6.945], [0.707, 8.904, 17.6], [2.32, 2.029, 21.409], [4.782, 0.287, 18.193], [1.071, 5.521, 22.996], [5.174, 3.776, 23.419], [6.252, 7.309, 19.593], [2.053, 9.068, 19.22], [-0.076, 3.772, 23.422], [1.072, 2.023, 22.995], [0.963, 0.391, 19.124], [7.569, 2.023, 21.41], [5.935, 9.076, 17.736], [6.226, 3.68, 19.521], [8.983, 7.271, 21.891], [6.321, 2.024, 22.996], [5.216, 2.326, 13.654], [2.075, 2.104, 19.164], [-0.073, 7.272, 23.416], [3.734, 7.275, 21.891], [4.848, 9.025, 21.606], [3.456, 3.796, 19.696], [4.769, 3.76, 18.094], [-0.699, 0.486, 15.943], [-0.074, 0.274, 23.418], [7.568, 5.527, 21.409], [8.7, 0.209, 19.658], [8.709, 5.452, 17.757], [4.823, 7.268, 18.155], [2.367, 3.777, 23.368], [7.368, 5.5, 19.312], [-0.403, 5.52, 21.606], [3.45, 0.25, 19.74], [3.46, 7.314, 19.726], [0.938, 7.298, 19.506], [7.348, 9.022, 19.285], [8.773, 7.244, 19.704], [-0.401, 2.024, 21.605], [2.318, 9.023, 21.408], [6.046, 1.974, 17.585], [8.984, 3.772, 21.892], [0.91, 3.767, 19.673], [5.914, 5.515, 17.935], [-0.649, 0.075, 17.815], [0.996, 2.619, 17.367], [7.618, 0.277, 23.367], [1.07, 9.022, 22.993], [-0.482, 7.216, 18.042], [8.834, 2.105, 17.846], [6.184, 0.305, 19.593], [8.984, 0.274, 21.892], [5.176, 0.274, 23.421], [6.32, 5.524, 22.994], [7.39, 2.006, 19.269], [2.368, 7.274, 23.366], [2.077, 5.549, 19.324], [2.368, 0.276, 23.361], [3.554, 1.964, 17.778], [7.615, 3.775, 23.364], [3.734, 3.775, 21.892], [8.708, 3.784, 19.797], [7.619, 7.274, 23.368], [7.568, 9.025, 21.41], [-0.482, 3.789, 18.219], [4.847, 2.024, 21.607], [2.318, 5.524, 21.409], [5.176, 7.277, 23.418], [4.751, 4.139, 16.043], [-0.405, 9.023, 21.606], [8.657, 8.872, 17.705], [3.736, 0.274, 21.89], [6.322, 9.024, 22.997], [4.847, 5.526, 21.604], [6.774, 3.027, 15.269], [6.262, 0.812, 11.609], [6.712, 8.072, 14.641], [3.433, 9.085, 17.713], [3.531, 5.758, 14.361], [2.069, 0.55, 12.594], [2.705, 8.091, 15.515], [0.694, 5.488, 17.762], [9.99, 9.761, 12.014], [1.111, 2.881, 11.479], [1.778, 4.705, 15.696], [3.358, 5.576, 17.778], [0.89, 9.203, 14.268], [1.002, 1.006, 14.741], [6.514, 9.533, 10.369], [4.924, 5.424, 12.284], [7.096, 3.268, 12.207]]}, "notes_on_the_results": {"known_limit": "Where our DFT code holds a lanthanide's 4f shell in the core, it uses pslibrary's PAW files with an added f projector. That projector was set by agreement with VASP, so a repeat in VASP isn't wholly independent. "}, "run_times": ["melt and quench of 2 cells with the learned potential PET-MAD, 64 runs (161 atoms): 1,930 to 5,712 s each on 4 vCPUs (AMD EPYC, Intel Xeon).", "r²SCAN relaxation in our DFT code, 128 runs (161 atoms): 146 to 1,354 s each on 16 vCPUs (AMD EPYC, Intel Xeon).", "HSE06 single point in our DFT code, 4 runs (161 atoms): 535 to 1,103 s each on 16 vCPUs (AMD EPYC, Intel Xeon)."]}